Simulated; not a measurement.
{"formula": "LaCoNi4", "space_group": "Cmmm", "property": "magnetic ground state among collinear orders", "method": {"name": "r²SCAN", "program": "dft", "known_error": "On metals of V to Ni other than oxides and halides in our tests, it told rightly whether a magnet has a net moment or is an antiferromagnet in 82 of 96, made strong magnets' net moments 14% too large on average, and gave moments to 13 of 22 that have no magnetic order. Its competing phases and elements may have used any of our builds. Put on one zero, their energies agreed within 0.13 meV per atom in nine of ten, but about one magnetic run in fifty ended in another state."}, "notes": ["The moments are spins alone, and a site's is that within a sphere whose radius is about 0.4 of its atom's shortest bond.", "A label such as Ni1 counts that element's sites, in the structure's order.", "Moments that are too large can reverse the polarisation's sign, as they do in iron.", "r²SCAN puts the magnetic metals Cr, Fe and Co too low in energy beside many of their compounds, so one that has been made can seem unstable, most of all where that element is among its competing phases.", "In our tests r²SCAN made most magnetic metals' net moments too large, a few by over half. A weak moment can be several times too large, and even a large one may not be real."], "caution": "Some of these results are doubtful; see the notes after them.", "values": {"magnetic_order": "ferromagnetic", "kind_of_order_is_decided_in_this_method": true, "net_moment_μB_per_formula_unit": 3.21, "magnetisation_T": 0.44, "site_moments_μB": {"La": -0.13, "Co": 1.92, "Ni1": 0.51, "Ni2": 0.49}, "list_of_orders": [{"order": "parallel spins", "energy_meV_per_magnetic_atom": 0}, {"order": "spins opposed in none of the Co–Co pairs at 3.96 Å and 1/4 at 4.93 Å", "energy_meV_per_magnetic_atom": 16.6}, {"order": "spins opposed in none of the Co–Co pairs at 3.96 Å and half at 4.93 Å", "energy_meV_per_magnetic_atom": 29}, {"order": "spins opposed in none of the Co–Co pairs at 3.96 Å and all at 4.93 Å", "energy_meV_per_magnetic_atom": 47}, {"order": "spins opposed in all of the Co–Co pairs at 3.96 Å and half at 4.93 Å", "energy_meV_per_magnetic_atom": 62}]}, "structure": {"cell": {"a": 5.125, "b": 8.413, "c": 3.958}, "sites": [["La", "2a", 0, 0, 0], ["Co", "2c", 0.5, 0, 0.5], ["Ni", "4f", 0.25, 0.25, 0.5], ["Ni", "4i", 0, 0.341, 0]], "relaxed_in": "r²SCAN", "starting_structure": "a calculated one from the Materials Project"}, "ground_state": {"method": "r²SCAN", "program": "dft", "energy_above_hull_meV_per_atom": 35}, "notes_on_the_results": {"notes": ["By their coarse meshes of k-points, the list's energies can be several meV off.", "The polarisation is averaged over about 0.1 eV, and is negative since it favours the minority spin.", "This is the lowest state found from nine collinear starts. The list's distances and energies, per magnetic atom, are from rougher runs with fewer k-points, on the structure relaxed from parallel spins. With the two compared states relaxed and with the full k-points, the best other state of short period (spins opposed in none of the pairs at 3.96 Å and half at 4.93 Å) lies 26 meV per magnetic atom higher. An order that turns over less often, as with two layers up and two down, or unevenly, as with one spin in four, lies closer to parallel spins, at +14.8 meV per magnetic atom with the full k-points, but isn't counted as the best other state. The list leaves out further states, from +78 up. The atoms that count as magnetic here are all of the Co and half of the Ni."]}}